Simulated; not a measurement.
{"material": "amorphous SiO₂/largely crystalline HfO₂ with an oxide layer of Be", "family": "dipole layers between amorphous silica and largely crystalline hafnia", "design": {"dopant": "Be", "codopant": null, "share": 50}, "added_cations_1e14_per_cm2": {"Be": 7.26}, "method": "Learned potentials made this structure. NEP89 quenched the two films, and PET-MAD relaxed them, and then, with every mass set to 25 u, melted the middle of the stack at 5000 K, held it at 3200 K for 4.5 ps, cooled it to 1400 K in 9 ps and then to 100 K, and relaxed it. r²SCAN in our DFT code at 500 eV (PAW, Γ point, dipole correction) then relaxed it for up to 12 steps, towards 0.12 eV/Å. Atoms tagged 0 stayed where the potentials put them, and those tagged 2 moved as one body. The undoped stacks' and crystalline oxides' values were calculated beforehand in our DFT code, with the same PAW files. A threshold shift is the vacuum step of a blank, which is the same stack with a layer of HfO₂, less this stack's. Each film's order is measured by the strongest Bragg peak of its outermost 12 cations, which is 1 in a perfect crystal. With only that many atoms, even a glass has a sizeable peak by chance. They are mostly atoms that are held during the melt, so either film can be less ordered nearer the layer. A cell counts only if a chain of bonds to oxygen joins the silica to the hafnia. By our own rule, a bond is within 1.25 times the sum of two covalent radii, or 3.1 Å for Ag, Cd, Hg, Tl, Pb, Bi and Po. This test wasn't applied to the blank's cells, or to those of the check against measurements.", "check_against_measurements": {"summary": "This method missed its check against measured shifts twice. At first, against the stack with no layer, only three of La, Al, Y, Mg and Sc had the right sign, where four were asked. The blank was brought in after that, and Ti, Ta, Sr and three lanthanides were tried, the last with Y standing in for them in the melt. Differences between layers were then 0.32 V off (root mean square), where 0.25 was allowed and predicting no change gives 0.44. Against the blank, ten of the 11 shifts were too negative, and two of the three measured as positive weren't reproduced. The most negative shift was about twice the largest reported for it, and for the four new elements with negative measured shifts, differences were no better than predicting none. So the check supports a large change's direction, and not its size. Most measured doses are unknown, and two values are inferred from abstracts. The other elements, and the gap, thickness and energy, are unchecked.", "properties": {"threshold shift": {"bar": "missed, with differences between layers 0.32 V off, where 0.25 was allowed and predicting no change gives 0.44, and two of three measured positive shifts not reproduced", "least_change_taken_as_resolved": "0.75 V"}}}, "limits": "There is no silicon channel, gate metal or fixed charge, and the layer was put at the interface by hand. The potentials have no explicit long-range electrostatics. PET-MAD's energies favour large dipoles more than r²SCAN's do, so it probably exaggerates differences between layers. The slab's free faces can set its gap. The melt's height is fixed by an assumed volume for each oxide, which the added thickness mostly repeats.", "zero_of_the_shifts": "The blank only adds HfO₂ to HfO₂, which should shift nothing, yet its vacuum step lies 0.26 ± 0.05 V from that of the stack with no layer, for an unknown cause. So the zero of these shifts is unsure by about that much, and those from the blank were mostly more negative than the measured ones.", "cells": 127, "threshold_shift_V": {"mean": 0.151, "standard_error": 0.078}, "added_thickness_angstrom": {"mean": 1.137, "standard_error": 0.019}, "slab_gap_r2SCAN_plus_HSE06_opening_eV": {"mean": 4.925, "standard_error": 0.048}, "energy_per_cation_from_crystalline_oxide_eV": {"mean": 0.498, "standard_error": 0.029}, "single_cells_shifts_V": [1.41, 1.14, 0.73, 0.06, -0.35, 0.72, 0.56, -0.58, 0.17, -1.57, -1.25, -1.24, 0.55, 0.81, 0.34, 0.68, -1.46, -0.75, 1.14, 1.33, -0.4, 0.94, 0.36, 0.38, -0.31, -0.13, 0.08, 1.42, 0.96, 1.18, 0.04, 0.15, -0.89, 1.17, 1.33, 0.29, -1.0, -1.11, -0.46, 0.65, -0.24, -0.88, 0.69, -0.13, 0.37, 1.05, 0.49, 0.3, -0.54, 0.52, 0.73, 0.75, 1.08, 0.81, 0.27, 0.07, 0.26, -0.26, 0.88, -2.94, 0.87, -2.26, 0.48, -0.22, 0.45, -0.56, 0.82, 0.17, -0.09, 1.11, -0.1, 0.21, 0.25, 0.13, -0.99, -0.26, 0.3, -0.13, 0.5, -0.76, -1.62, 1.93, -0.29, -1.15, -0.76, -0.52, 0.4, -0.67, -1.86, 0.08, 0.3, 0.77, -0.14, 0.79, 0.69, -0.49, 0.48, 0.19, 1.23, 0.2, -0.87, 1.52, 0.3, -0.91, 1.05, -0.06, -0.0, 0.91, 0.84, 1.83, -0.27, 0.28, 0.64, -0.46, 0.58, 0.62, 0.78, 2.33, 0.08, 0.13, 0.44, 0.72, -1.35, 1.2, -0.67, 1.36, -1.67], "report": "Means over 127 cells, each ± its standard error. Learned potentials melted, quenched and relaxed them, and r²SCAN relaxed their middles further.\nLeft out: 1 because an atom of the melt reached an outer face.\nThreshold shift from the blank: +0.15 ± 0.08 V. Single cells scatter by 0.88 V, with quartiles of −0.33, +0.27 and +0.74 V.\nThat is a dipole of +0.06 ± 0.03 D for each added cation, counted positive where the hafnia's side is positive.\nFrom the stack with no layer, the shift would be +0.41 ± 0.09 V. The check against measurements didn't settle which zero is better.\nFormal ionic charges on the same atoms, with no electronic screening, would give +0.07 ± 0.28 V from the blank.\nIn 4 of the cells, HSE06 at fixed atoms moves the shift by +0.05 ± 0.01 V. That isn't included.\nNo measured shift was compared for Be.\nBe: effective coordination number 3.2, with Be–O bonds of 1.58 Å. Of its oxygens, 49% also bind Si and 63% Hf. Its depths have a standard deviation of 2.1 Å.\nAgainst the stack with no layer, Si–O–Si bridges change by −3.3 ± 0.2 a cell, and oxygens on just one Si by +6.6 ± 0.4. Against the blank, whose HfO₂ itself opens about two bridges, they change by −1.3 ± 0.2 and +2.6 ± 0.4.\nThe outermost cations' strongest Bragg peak has a median of 1.00 in the hafnia and 0.58 in the silica.\nThickness added to the stack with no layer: +1.14 ± 0.02 Å. The melt was held 1.04 Å taller, by an assumed 14.4 Å³ for each added cation with its oxygen, so this thickness mostly repeats an input.\nGap of the whole slab: 4.93 ± 0.05 eV, against 5.10 in the blank. It is r²SCAN's mean of 3.85 eV, plus the 1.07 eV that HSE06 adds in 4 of the cells.\nIn r²SCAN the highest filled state lies 94% on O, with 25% in the two unmelted outer layers. In r²SCAN the lowest empty state lies 54% on Hf, 42% on O, with 70% in the two unmelted outer layers. A state's shares are as our DFT code divides it among the atoms, and another division would give other shares.\nEnergy to take in a cation from BeO (space group 186, relaxed in r²SCAN in VASP): +0.50 ± 0.03 eV. It includes what the fast quench leaves in the glass.\nr²SCAN's root mean square force on the melted atoms was 0.18 eV/Å before it relaxed them. The largest force left in a cell has a median of 0.09 eV/Å, and is at most 0.74.", "run_times": ["melt and quench of 2 cells with the learned potential PET-MAD, 64 runs (160 atoms): 2,552 to 5,423 s each on 4 vCPUs (AMD EPYC, Intel Xeon).", "r²SCAN relaxation in our DFT code, 127 runs (160 atoms): 100 to 763 s each on 16 vCPUs (AMD EPYC, Intel Xeon).", "HSE06 single point in our DFT code, 4 runs (160 atoms): 381 to 795 s each on 16 vCPUs (AMD EPYC, Intel Xeon)."]}